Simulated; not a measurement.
{"formula": "AgInO2", "space_group": "R-3m", "property": "point defect", "of": {"defect": "Ag vacancy"}, "method": {"name": "r²SCAN supercell at one k-point, searched from several starting structures in PBEsol, corrected for its size, and set against HSE06's band edges", "program": "VASP 6.6.1, with our DFT code for the band edges and the permittivity, and pydefect 0.10.1 for the correction", "known_error": "This sort of defect wasn't checked systematically, but donors' levels deeper than 0.1 eV were 0.4 eV from measured ones on average, and anion vacancies' 0.6 eV; formation energies were 0.5 eV off for Schottky and Frenkel pairs, nearly all in halides, and a like calculation of neutral oxygen vacancies was 0.8 eV off."}, "notes": ["Charges from +1 to −1 were calculated, in a supercell of 64 atoms whose images lie 9.9 Å apart. There, at one k-point, VASP relaxed nine defect structures with PBEsol, and then, with r²SCAN, the best at each charge that the defect held. A relaxation stops, often at its first step in the second functional, once it is predicted to gain under 4 meV more in the first or 8 meV in the second, and that gain is counted. One that runs out of steps may have up to 50 meV left. The size correction (after Kumagai and Oba) uses a static permittivity of 7.4 to 9.0 by axis.", "The remaining notes are on the crystal's structure and ground state.", "r²SCAN puts Cu's and Ag's filled d levels too high, so such a compound's gap is typically 0.8 to 1.5 eV too narrow, and can close."], "caution": "Some of these results are doubtful; see the notes after them.", "values": {"host_band_gap_eV": 1.62, "stable_charges": [0, -1], "transition_levels": [{"charges": "0/-1", "above_valence_band_eV": 0.1, "below_conduction_band_eV": 1.52, "kind": "probably a shallow acceptor"}], "formation_energy_with_fermi_level_at_valence_band_top_eV": {"0": 2.45, "-1": 2.54}, "formation_energy_with_fermi_level_in_mid_gap_eV": 1.73, "growth_for_these_energies": {"chemical_potentials_from_elements_at_0_K_eV": {"Ag": 0.0}, "in_equilibrium_with": ["elemental Ag", "solid In₂O₃ from the Materials Project"]}, "unpaired_electrons": {"0": 1, "-1": 0}}, "structure": {"cell": {"a": 3.284, "c": 18.951}, "sites": [["Ag", "3a", 0, 0, 0], ["In", "3b", 0, 0, 0.5], ["O", "6c", 0, 0, 0.11]], "relaxed_in": "r²SCAN", "starting_structure": "a measured one from the Crystallography Open Database"}, "ground_state": {"method": "r²SCAN", "program": "our DFT code", "energy_above_hull_meV_per_atom": 0, "magnetic_order": "none"}, "notes_on_the_results": {"notes": ["Aligned by the mean electrostatic potential, HSE06's valence-band top lies 0.66 eV below r²SCAN's, and its conduction-band bottom 0.23 eV above r²SCAN's, whose gap is 0.73 eV with the supercell's settings. Unless it is said below, a deep level stays put while those edges move, so its depth changes by that edge's shift.", "At a charge of 0 the hole has a wide orbital made of the band's own states, so that hole's energy is counted from the valence-band top, and moves with it from r²SCAN to HSE06.", "At a charge of −1, its 2 nearest O (at first 2.08 Å away) move by under 0.05 Å on average. At a charge of 0, with one unpaired electron, its 2 nearest O (at first 2.08 Å away) move by under 0.05 Å on average.", "By these energies the crystal can't form from O₂ at 1000 K and 1 bar (−1.10 eV for O), so the growth that needs the least of that gas is taken, whether or not it is the best.", "With the Fermi level at the valence-band top, the formation energy is 4.00 eV at a charge of +1. By these runs that charge is never stable, and in a larger cell the defect may not keep it.", "The level (0/−1) is probably shallow, since nearly all of its depth is the correction for the cell's size."]}, "run_times": {"this_property": ["Our DFT code, r²SCAN single point (4 atoms, 196 k-points): 3 s on 4 vCPUs (AMD EPYC).", "Our DFT code, HSE06 single point with band energies (4 atoms, 256 k-points, bands at 3 k-points): 82 s on 16 vCPUs (Intel Xeon).", "Our DFT code, r²SCAN single point with band energies (4 atoms, 432 k-points, bands at 4 k-points): 4 s on 4 vCPUs (Intel Xeon).", "Our DFT code, r²SCAN DFPT Γ-point phonons, permittivity and Born charges with their ground state (4 atoms, 256 k-points, 256-point k-mesh for the field's response in a reduced basis): 5.4 min on 4 vCPUs (Intel Xeon).", "pydefect, finite-size charge corrections, 9 runs: 1 to 3 s each on 4 vCPUs (AMD EPYC), summing to 19 s.", "Its runs, timed or not, include those on the perfect crystal, and any on an element, but not those behind its hull of competing phases."]}}